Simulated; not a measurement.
{"formula": "CsAgGa2Cl8", "space_group": "P-3", "property": "effective masses", "method": {"name": "r²SCAN+rVV10 without spin–orbit coupling or phonons, as the bare bands' conductivity masses, averaged over each edge's carriers at 300 K", "program": "The DFT code and BoltzTraP2 26.3.1", "known_error": "We have no test on bands as narrow as its holes', whose masses depend strongly on the functional, and whose real carriers often hop as small polarons, while in our tests the electrons' masses of 12 semiconductors were 8% off HSE06's."}, "notes": ["A carrier's mass is the harmonic mean over directions.", "The distance to the next band is the least at one k-point, among the states within 0.1 eV of the edge.", "The remaining notes are on the crystal's structure and ground state.", "r²SCAN+rVV10 puts Cu's and Ag's filled d levels too high, so such a compound's gap is typically 1 to 2 eV too narrow, and can close."], "structure": {"cell": {"a": 6.381, "c": 9.211}, "sites": [["Cs", "1a", 0, 0, 0], ["Ag", "1b", 0, 0, 0.5], ["Ga", "2d", "1/3", "2/3", 0.2518], ["Cl", "2d", "1/3", "2/3", 0.0146], ["Cl", "6g", 0.0019, 0.3449, 0.3238]], "relaxed_in": "r²SCAN+rVV10", "starting_structure": "a calculated one from the Alexandria database"}, "values": {"electron_mass_mₑ": 0.49, "electron_masses_by_direction_mₑ": {"in the ab plane": 0.48, "along c": 0.52}, "electron_density_of_states_mass_mₑ": 0.48, "effective_density_of_conduction_states_at_300_K_per_cm3": 8.3e+18, "conduction_bottom_at": "Γ", "distance_to_the_next_conduction_band_eV": 0.95, "hole_mass_mₑ": 8.9, "hole_masses_by_direction_mₑ": {"in the ab plane": 7.8, "along c": 12}, "hole_density_of_states_mass_mₑ": 13, "effective_density_of_valence_states_at_300_K_per_cm3": 1.1e+21, "valence_top_at": "M", "distance_to_the_next_valence_band_eV": 0.0}, "ground_state": {"method": "r²SCAN+rVV10", "program": "dft", "energy_above_hull_meV_per_atom": 0, "magnetic_order": "none"}, "run_times": {"this_property": ["r²SCAN+rVV10 single point with band energies, 5 runs (12 atoms, 24 k-points): from 9 s (bands at 38 k-points) to 33 s (bands at 320 k-points) on 16 vCPUs (Intel Xeon), summing to 2.0 min.", "BoltzTraP2, band interpolation and Boltzmann transport (12 atoms, 3 bands, 390 irreducible k-points): 3 s on 4 vCPUs (Intel Xeon).", "Together these used 32 vCPU-minutes."]}}